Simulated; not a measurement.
{"formula": "CdMn3Cl8", "space_group": "R-3m", "property": "effective masses", "method": {"name": "r²SCAN+U+rVV10 without spin–orbit coupling or phonons, as the bare bands' conductivity masses, averaged over each edge's carriers at 300 K", "program": "The DFT code and BoltzTraP2 26.3.1"}, "notes": ["A carrier's mass is the harmonic mean over directions.", "The distance to the next band is the least at one k-point, among the states within 0.1 eV of the edge.", "Spin–orbit coupling splits a degenerate valence top, and can make the holes' density-of-states mass lighter.", "The moments are held in their order, which a real crystal may have lost at 300 K. Another order, even of nearly the same energy, can halve or double a heavy mass.", "Values are capped at 50 mₑ. A heavier mass is only rough, and the interpolation's noise can make it far too light.", "These masses can depend strongly on the U, and with the same U two codes differed by a quarter in one of our tests. Real carriers in such a crystal may hop as small polarons, which are left out.", "The remaining notes are on the crystal's structure and ground state.", "In our tests on five chlorides and bromides, the gap in r²SCAN with a U was up to 1.5 eV too narrow.", "r²SCAN+U+rVV10 can choose the wrong magnetic order, or give one to a crystal that really has none."], "caution": "Some of these results are doubtful; see the notes after them.", "structure": {"cell": {"a": 7.459, "c": 17.439}, "sites": [["Cd", "3a", 0, 0, 0], ["Mn", "9e", 0.5, 0, 0], ["Cl", "6c", 0, 0, 0.2538], ["Cl", "18h", 0.1621, 0.8379, 0.5861]], "relaxed_in": "r²SCAN+U+rVV10 (U = 1.7 eV on Mn)", "starting_structure": "a calculated one from the Alexandria database"}, "values": {"electron_mass_mₑ": 0.66, "electron_masses_by_direction_mₑ": {"in the ab plane": 0.52, "along c": 1.4}, "electron_density_of_states_mass_mₑ": 0.66, "effective_density_of_conduction_states_at_300_K_per_cm3": 1.3e+19, "distance_to_the_next_conduction_band_of_its_spin_eV": 0.32, "hole_mass_mₑ": 3.8, "hole_masses_by_direction_mₑ": {"in the ab plane": 2.5, "along c": "over 50"}, "hole_density_of_states_mass_mₑ": 7.1, "effective_density_of_valence_states_at_300_K_per_cm3": 4.8e+20, "distance_to_the_next_valence_band_of_its_spin_eV": 0.0}, "ground_state": {"method": "r²SCAN+U+rVV10", "program": "dft", "energy_above_hull_meV_per_atom": 3, "magnetic_order": "antiferromagnetic"}, "notes_on_the_results": {"notes": ["Holes: 2.55 mₑ in the ab plane and 340 along c, with a harmonic mean of 3.82. Their density-of-states mass, with all bands and valleys, is 7.11 mₑ. Two bands of one spin meet at the edge, to within 5 meV.", "The magnetic cell is twice as large as the crystal's primitive cell. That folds the bands, so the next band can be the same one, brought from another wavevector.", "The remaining notes are on the crystal's structure and ground state.", "The crystal's relaxation began in space group C2/m with 12 atoms in the primitive cell, and ended within 0.03 Å of the higher symmetry of space group R-3m."], "on_the_method": {"known_error": "We have no test on magnets or on bands as narrow as its holes', whose masses depend strongly on the functional and the U, and whose real carriers often hop as small polarons."}}, "run_times": {"this_property": ["r²SCAN+U+rVV10 single point with band energies, 5 runs (24 atoms, 72 k-points, spin-polarised): from 34 s (bands at 32 k-points) to 3.0 min (bands at 320 k-points) on 16 vCPUs, summing to 10 min.", "BoltzTraP2, band interpolation and Boltzmann transport (24 atoms, 20 bands, 477 irreducible k-points): 6 s on 4 vCPUs (AMD EPYC).", "Together these used 2.7 vCPU-hours."]}}